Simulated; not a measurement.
{"material": "CuAl on GaAs(001)", "family": "metallic compounds on III–V and II–VI semiconductors", "design": {"semiconductor": "GaAs", "face": "(001)", "contact": "CuAl"}, "name": "CuAl on GaAs(001)", "semiconductor": "GaAs", "semiconductor_face": "(001)", "contact": "CuAl", "contact_structure": "relaxed from COD 9017528", "contact_space_group": "C2/m", "spin": "none, so any magnetic order is left out", "terminating_element": null, "segregated_element": null, "method": "Periodic cells of alternating semiconductor and contact, each with two interfaces and its own orientation of the contact, which takes the strain. The learned potential PET-MAD chose each cell's endings and arrangement. Our DFT code then relaxed all but the semiconductor's middle in r²SCAN (PAW, 480 eV). A barrier joins r²SCAN's Fermi level to the bulk's HSE06 band edges through the electrostatic potential in that middle, with spin–orbit coupling in the valence edge. It and the interface energy are means of the cell's two interfaces. The interface energy is against the bulk semiconductor and the strained contact, whose strain energy is the learned potential's, at the chemical potentials given, which are in the middle of any range that is left free, and against the pure element for any added atoms. That with no reservoir has each cell at the potentials that favour it least, of those that the two crystals allow. A relaxation has settled once its forces are under 0.12 eV/Å and the next step promises under 0.03 eV, or once they are under 0.35 eV/Å and two steps have gained under 0.03 eV.", "check_against_measurements": {"summary": "This method failed its comparison with measurements on such contacts. Against 47 published barriers of cleanly laid contacts on III–V crystals, nearly all pure metals and two on an antimony-covered face, it was 0.30 eV off (root mean square), and 0.19 eV too low on average. The difference between two contacts on one crystal was 0.22 eV off, which is worse than the 0.17 eV of predicting none, though the difference between two semiconductors under one metal did beat that. These compounds, the ordered alloys and interface energies are unchecked. So these values are this method's, and aren't known to be a real contact's.", "properties": {}}, "notes": ["arsenic's chemical potential is against its layers as r²SCAN relaxed them, which lie much further apart than in grey arsenic", "every interface is clean and at 0 K; the search lets the outer 3 to 4 Å of each crystal mix, which for a reactive metal can take up most or all of the contact, as that may be only 11 Å thick", "the search is short and can miss the lowest arrangement, and the barriers have no image lowering or band bending", "the k-mesh is shifted to leave out the zone's centre, so states at a band's very edge aren't sampled; a negative barrier means that the Fermi level lies in the band, and its size is rough", "VASP supplied the band edges' small steps from the k-mesh to the true extrema, and the spin–orbit shift"], "caution": "Some of these results are doubtful; see the notes after them.", "electron_barrier_eV": 0.43, "hole_barrier_eV": 0.79, "hse06_band_gap_eV": 1.23, "interface_energy_J_per_m2": 0.94, "interface_energy_with_no_reservoir_J_per_m2": 1.23, "values_are": "means over the cells", "cells_without_a_result": 0, "barrier_standard_error_eV": 0.07, "barrier_standard_error_is": "from the 0.14 eV by which such a contact's cells usually scatter", "chemical_potentials_against_the_elements_eV": {"Ga": -0.45, "As": -0.45, "Cu": -0.24, "Al": -0.24}, "cells": [{"contact_face": "(20-1)", "contact_strains_percent": [0.4, -1.4], "area_angstrom2": 96.5, "formula": "Al44As54Cu42Ga48", "electron_barrier_eV": 0.47, "hole_barrier_eV": 0.76, "interface_energy_J_per_m2": 0.8, "k_mesh": [4, 2, 1], "largest_force_eV_per_angstrom": 0.094, "relaxation_settled": true, "thickest_mixed_layer_angstrom": 0.0, "contact_atoms": 86, "contact_atoms_over_3.6_angstrom_from_the_semiconductors": 61, "structure_from_the_learned_potential": {"lattice_angstrom": [[8.019, 0.0, 0.0], [0.0, 12.029, 0.0], [-4.012, 4.222, 37.043]], "species": ["Cu", "Cu", "Al", "Al", "Cu", "Cu", "Al", "Al", "Al", "Al", "Al", "Al", "Cu", "Cu", "Cu", "Cu", "Cu", "Cu", "Cu", "Cu", "Al", "Al", "Al", "Al", "Al", "Al", "Al", "Al", "As", "As", "As", "As", "As", "As", "Ga", "Ga", "Ga", "Ga", "Ga", "Ga", "As", "As", "As", "As", "As", "As", "Ga", "Ga", "Ga", "Ga", "Ga", "Ga", "As", "As", "As", "As", "As", "As", "Ga", "Ga", "Ga", "Ga", "Ga", "Ga", "As", "As", "As", "As", "As", "As", "Ga", "Ga", "Ga", "Ga", "Ga", "Ga", "As", "As", "As", "As", "As", "As", "Ga", "Ga", "Ga", "Ga", "Ga", "Ga", "As", "As", "As", "As", "As", "As", "Ga", "Ga", "Ga", "Ga", "Ga", "Ga", "As", "As", "As", "As", "As", "As", "Ga", "Ga", "Ga", "Ga", "Ga", "Ga", "As", "As", "As", "As", "As", "As", "Ga", "Ga", "Ga", "Ga", "Ga", "Ga", "As", "As", "As", "As", "As", "As", "Al", "Al", "Al", "Al", "Al", "Cu", "Al", "Al", "Al", "Cu", "Cu", "Cu", "Cu", "Cu", "Cu", "Cu", "Cu", "Cu", "Al", "Al", "Al", "Al", "Cu", "Cu", "Al", "Cu", "Al", "Al", "Cu", "Al", "Cu", "Cu", "Cu", "Cu", "Cu", "Cu", "Cu", "Cu", "Al", "Al", "Al", "Al", "Al", "Al", "Al", "Al", "Al", "Al", "Al", "Al", "Cu", "Cu", "Cu", "Cu", "Cu", "Cu", "Cu", "Cu"], "cartesian_positions_angstrom": [[6.017, 2.007, -15.75], [2.007, 2.007, -15.754], [8.022, 0.537, -15.559], [4.012, 0.533, -15.56], [4.022, 8.008, -15.506], [8.009, 8.008, -15.508], [6.016, 6.553, -15.519], [8.022, 3.456, -15.548], [4.012, 3.457, -15.542], [6.018, 9.468, -15.459], [2.006, 6.55, -15.452], [2.005, 9.474, -15.415], [7.995, 5.789, -14.29], [4.037, 5.793, -14.285], [4.034, 10.211, -14.238], [7.997, 10.21, -14.237], [2.006, 11.809, -14.242], [6.016, 11.807, -14.243], [6.017, 4.205, -14.232], [2.007, 4.207, -14.229], [1.998, 1.994, -13.308], [6.01, 1.993, -13.305], [3.311, 8.0, -13.052], [0.703, 7.996, -13.054], [8.024, 0.039, -12.716], [4.006, 0.04, -12.716], [4.008, 3.968, -12.708], [0.005, 3.968, -12.709], [4.007, 9.932, -11.494], [0.009, 9.93, -11.496], [4.014, 6.093, -11.482], [0.009, 6.092, -11.48], [-0.001, 1.999, -11.194], [4.008, 1.999, -11.194], [6.018, 9.941, -10.054], [2.007, 9.991, -10.035], [6.019, 6.086, -10.041], [2.01, 6.04, -10.024], [6.012, 1.999, -9.706], [2.002, 2.0, -9.702], [2.008, 8.019, -8.565], [6.017, 8.018, -8.54], [6.015, 11.922, -8.519], [6.016, 4.102, -8.515], [2.005, 11.938, -8.496], [2.007, 4.088, -8.492], [4.003, 8.018, -7.121], [0.011, 8.018, -7.121], [4.015, 11.993, -7.074], [8.014, 11.994, -7.074], [4.015, 4.04, -7.071], [8.016, 4.041, -7.071], [4.014, 2.002, -5.693], [4.01, 6.033, -5.67], [4.01, 10.002, -5.67], [8.016, 2.002, -5.693], [8.02, 6.033, -5.67], [8.02, 10.002, -5.67], [6.015, 10.024, -4.253], [6.015, 2.005, -4.253], [6.015, 6.015, -4.253], [2.005, 10.024, -4.253], [2.005, 2.005, -4.253], [2.005, 6.015, -4.253], [6.015, 0.0, -2.835], [6.015, 4.01, -2.835], [6.015, 8.019, -2.835], [2.005, 12.029, -2.835], [2.005, 4.01, -2.835], [2.005, 8.019, -2.835], [0.0, 8.019, -1.418], [0.0, 0.0, -1.418], [0.0, 4.01, -1.418], [4.01, 8.019, -1.418], [4.01, 0.0, -1.418], [4.01, 4.01, -1.418], [0.0, 10.024, 0.0], [0.0, 2.005, 0.0], [0.0, 6.015, 0.0], [4.01, 10.024, 0.0], [4.01, 2.005, 0.0], [4.01, 6.015, 0.0], [2.005, 6.015, 1.418], [2.005, 10.024, 1.418], [2.005, 2.005, 1.418], [6.015, 6.015, 1.418], [6.015, 10.024, 1.418], [6.015, 2.005, 1.418], [2.005, 8.019, 2.835], [2.005, 12.029, 2.835], [2.005, 4.01, 2.835], [6.015, 8.019, 2.835], [6.015, 12.029, 2.835], [6.015, 4.01, 2.835], [4.01, 4.01, 4.253], [4.01, 8.019, 4.253], [4.01, 0.0, 4.253], [8.019, 4.01, 4.253], [8.019, 8.019, 4.253], [8.019, 0.0, 4.253], [4.005, 6.021, 5.67], [4.009, 10.024, 5.644], [4.006, 1.996, 5.668], [8.017, 6.023, 5.698], [8.024, 10.026, 5.689], [8.018, 1.996, 5.7], [5.988, 10.029, 7.064], [2.037, 10.023, 7.077], [5.993, 6.037, 7.096], [5.992, 1.988, 7.097], [2.021, 1.986, 7.1], [2.017, 6.036, 7.101], [5.942, 4.01, 8.5], [2.042, 4.008, 8.507], [5.946, 8.063, 8.523], [5.95, 11.994, 8.531], [2.096, 11.994, 8.538], [2.08, 8.054, 8.54], [0.013, 11.975, 9.769], [7.997, 4.028, 9.777], [-0.004, 8.046, 9.779], [3.992, 4.041, 10.009], [4.024, 8.086, 10.09], [4.031, 12.0, 10.108], [7.984, 1.932, 11.199], [7.972, 6.058, 11.195], [0.001, 10.008, 11.455], [3.993, 2.055, 11.471], [3.994, 6.03, 11.474], [4.01, 10.04, 11.618], [1.867, 6.187, 12.789], [1.897, 2.114, 12.838], [6.078, 6.117, 12.86], [6.05, 2.15, 12.886], [7.992, 12.036, 13.058], [7.993, 8.183, 13.115], [2.03, 10.021, 13.165], [5.973, 10.004, 13.174], [7.745, 4.078, 13.518], [2.078, 4.155, 14.128], [3.967, 1.814, 14.406], [3.945, 6.303, 14.445], [1.927, 0.224, 14.474], [6.044, 0.251, 14.485], [1.978, 7.898, 14.527], [5.995, 7.856, 14.534], [8.016, 1.858, 14.725], [0.026, 6.283, 14.684], [3.989, 11.61, 15.703], [3.99, 8.605, 15.702], [5.963, 2.634, 15.789], [5.978, 5.495, 15.763], [5.967, 10.102, 15.758], [2.013, 10.105, 15.769], [8.002, 8.668, 15.775], [3.975, 4.064, 15.788], [2.045, 2.501, 15.918], [8.005, 11.535, 15.955], [0.028, 4.069, 16.005], [2.037, 5.635, 16.018], [1.999, 7.95, 17.146], [6.006, 7.922, 17.116], [4.028, 1.883, 17.204], [8.002, 1.884, 17.247], [4.054, 6.276, 17.197], [7.983, 6.28, 17.216], [5.981, 0.262, 17.156], [2.024, 0.242, 17.176], [6.015, 10.199, 18.4], [1.995, 10.198, 18.414], [8.025, 4.179, 18.502], [3.999, 4.149, 18.4], [4.019, 8.201, 18.621], [8.005, 8.173, 18.658], [6.007, 2.119, 18.706], [2.013, 2.102, 18.719], [2.022, 6.129, 18.837], [5.999, 6.118, 18.822], [4.01, 0.102, 18.906], [8.012, 0.106, 18.933], [4.014, 10.066, 20.132], [8.01, 10.06, 20.14], [6.008, 4.023, 20.148], [2.01, 4.022, 20.148], [6.01, 8.451, 20.16], [2.008, 8.44, 20.144], [8.014, 2.367, 20.175], [4.013, 2.38, 20.172]]}, "structure_relaxed_in_r2scan": {"lattice_angstrom": [[8.019, 0.0, 0.0], [0.0, 12.029, 0.0], [-4.007, 4.189, 37.125]], "species": ["Cu", "Cu", "Al", "Al", "Cu", "Cu", "Al", "Al", "Al", "Al", "Al", "Al", "Cu", "Cu", "Cu", "Cu", "Cu", "Cu", "Cu", "Cu", "Al", "Al", "Al", "Al", "Al", "Al", "Al", "Al", "As", "As", "As", "As", "As", "As", "Ga", "Ga", "Ga", "Ga", "Ga", "Ga", "As", "As", "As", "As", "As", "As", "Ga", "Ga", "Ga", "Ga", "Ga", "Ga", "As", "As", "As", "As", "As", "As", "Ga", "Ga", "Ga", "Ga", "Ga", "Ga", "As", "As", "As", "As", "As", "As", "Ga", "Ga", "Ga", "Ga", "Ga", "Ga", "As", "As", "As", "As", "As", "As", "Ga", "Ga", "Ga", "Ga", "Ga", "Ga", "As", "As", "As", "As", "As", "As", "Ga", "Ga", "Ga", "Ga", "Ga", "Ga", "As", "As", "As", "As", "As", "As", "Ga", "Ga", "Ga", "Ga", "Ga", "Ga", "As", "As", "As", "As", "As", "As", "Ga", "Ga", "Ga", "Ga", "Ga", "Ga", "As", "As", "As", "As", "As", "As", "Al", "Al", "Al", "Al", "Al", "Cu", "Al", "Al", "Al", "Cu", "Cu", "Cu", "Cu", "Cu", "Cu", "Cu", "Cu", "Cu", "Al", "Al", "Al", "Al", "Cu", "Cu", "Al", "Cu", "Al", "Al", "Cu", "Al", "Cu", "Cu", "Cu", "Cu", "Cu", "Cu", "Cu", "Cu", "Al", "Al", "Al", "Al", "Al", "Al", "Al", "Al", "Al", "Al", "Al", "Al", "Cu", "Cu", "Cu", "Cu", "Cu", "Cu", "Cu", "Cu"], "cartesian_positions_angstrom": [[6.022, 2.017, -15.779], [1.999, 2.021, -15.789], [8.021, 0.523, -15.552], [4.006, 0.535, -15.544], [4.014, 8.015, -15.533], [8.013, 8.015, -15.534], [6.016, 6.533, -15.588], [8.023, 3.486, -15.54], [4.008, 3.481, -15.542], [6.018, 9.474, -15.513], [2.002, 6.535, -15.518], [1.998, 9.488, -15.485], [7.996, 5.803, -14.346], [4.032, 5.798, -14.354], [4.023, 10.209, -14.293], [8.001, 10.208, -14.295], [2.005, 11.816, -14.259], [6.012, 11.819, -14.27], [6.016, 4.222, -14.243], [2.006, 4.23, -14.226], [2.008, 2.015, -13.364], [5.999, 2.013, -13.354], [3.298, 7.988, -13.043], [0.708, 7.992, -13.042], [8.016, 0.017, -12.721], [4.005, 0.033, -12.716], [4.01, 3.988, -12.704], [-0.004, 3.996, -12.708], [4.01, 9.931, -11.476], [0.004, 9.928, -11.466], [4.017, 6.094, -11.439], [0.002, 6.095, -11.434], [0.003, 1.999, -11.216], [4.025, 2.003, -11.191], [6.016, 9.945, -10.042], [2.007, 9.992, -10.031], [6.018, 6.077, -10.016], [2.009, 6.029, -10.009], [6.02, 1.993, -9.719], [2.012, 1.993, -9.728], [2.009, 8.018, -8.546], [6.015, 8.019, -8.517], [6.02, 11.923, -8.501], [6.022, 4.092, -8.494], [2.007, 11.941, -8.485], [2.006, 4.074, -8.478], [4.002, 8.018, -7.116], [0.012, 8.019, -7.119], [4.018, 11.994, -7.076], [8.017, 11.991, -7.074], [4.019, 4.031, -7.073], [8.018, 4.034, -7.068], [4.013, 1.998, -5.682], [4.01, 6.03, -5.662], [4.01, 10.003, -5.659], [8.018, 1.998, -5.682], [8.021, 6.033, -5.661], [8.021, 10.0, -5.658], [6.015, 10.024, -4.253], [6.015, 2.005, -4.253], [6.015, 6.015, -4.253], [2.005, 10.024, -4.253], [2.005, 2.005, -4.253], [2.005, 6.015, -4.253], [6.015, 0.0, -2.835], [6.015, 4.01, -2.835], [6.015, 8.019, -2.835], [2.005, 12.029, -2.835], [2.005, 4.01, -2.835], [2.005, 8.019, -2.835], [0.0, 8.019, -1.418], [0.0, 0.0, -1.418], [0.0, 4.01, -1.418], [4.01, 8.019, -1.418], [4.01, 0.0, -1.418], [4.01, 4.01, -1.418], [0.0, 10.024, 0.0], [0.0, 2.005, 0.0], [0.0, 6.015, 0.0], [4.01, 10.024, 0.0], [4.01, 2.005, 0.0], [4.01, 6.015, 0.0], [2.005, 6.015, 1.418], [2.005, 10.024, 1.418], [2.005, 2.005, 1.418], [6.015, 6.015, 1.418], [6.015, 10.024, 1.418], [6.015, 2.005, 1.418], [2.005, 8.019, 2.835], [2.005, 12.029, 2.835], [2.005, 4.01, 2.835], [6.015, 8.019, 2.835], [6.015, 12.029, 2.835], [6.015, 4.01, 2.835], [4.01, 4.01, 4.253], [4.01, 8.019, 4.253], [4.01, 0.0, 4.253], [8.019, 4.01, 4.253], [8.019, 8.019, 4.253], [8.019, 0.0, 4.253], [4.005, 6.022, 5.666], [4.012, 10.024, 5.634], [4.008, 2.0, 5.66], [8.017, 6.026, 5.682], [8.025, 10.027, 5.672], [8.018, 1.996, 5.682], [5.994, 10.034, 7.054], [2.034, 10.027, 7.062], [6.002, 6.041, 7.094], [6.0, 1.985, 7.088], [2.016, 1.985, 7.09], [2.01, 6.043, 7.098], [5.963, 4.009, 8.47], [2.034, 4.01, 8.474], [5.953, 8.073, 8.502], [5.951, 11.998, 8.507], [2.09, 11.996, 8.507], [2.074, 8.067, 8.516], [0.013, 11.997, 9.768], [8.005, 4.044, 9.791], [-0.003, 8.046, 9.787], [3.999, 4.04, 9.953], [4.025, 8.095, 10.066], [4.023, 12.001, 10.083], [7.996, 1.948, 11.222], [7.992, 6.067, 11.226], [-0.002, 10.041, 11.459], [3.985, 2.054, 11.383], [4.007, 6.028, 11.376], [4.007, 10.049, 11.591], [1.939, 6.155, 12.771], [1.953, 2.159, 12.842], [6.04, 6.142, 12.828], [5.994, 2.114, 12.865], [7.995, 12.073, 13.048], [7.995, 8.166, 13.116], [2.024, 9.994, 13.144], [5.977, 9.977, 13.154], [7.594, 4.064, 13.609], [1.956, 4.166, 14.177], [3.97, 1.793, 14.528], [3.936, 6.322, 14.575], [1.94, 0.218, 14.47], [6.04, 0.237, 14.485], [1.989, 7.9, 14.494], [5.996, 7.866, 14.509], [8.031, 1.864, 14.766], [0.053, 6.264, 14.712], [3.992, 11.597, 15.717], [3.992, 8.617, 15.713], [5.963, 2.641, 15.791], [5.983, 5.504, 15.755], [5.976, 10.099, 15.776], [2.008, 10.105, 15.781], [8.007, 8.65, 15.788], [3.96, 4.065, 15.81], [2.044, 2.494, 15.95], [8.007, 11.522, 15.943], [0.034, 4.068, 16.045], [2.03, 5.643, 16.065], [2.004, 7.953, 17.121], [6.003, 7.915, 17.081], [4.032, 1.906, 17.245], [7.997, 1.882, 17.257], [4.061, 6.243, 17.236], [7.969, 6.268, 17.236], [5.982, 0.249, 17.167], [2.026, 0.225, 17.199], [6.021, 10.171, 18.44], [2.0, 10.167, 18.454], [8.025, 4.183, 18.536], [3.999, 4.15, 18.449], [4.03, 8.172, 18.657], [8.001, 8.145, 18.695], [6.011, 2.118, 18.739], [2.008, 2.112, 18.742], [2.026, 6.144, 18.877], [5.995, 6.131, 18.869], [4.012, 0.098, 18.945], [8.013, 0.104, 18.974], [4.016, 10.054, 20.143], [8.015, 10.049, 20.137], [6.013, 4.024, 20.196], [2.005, 4.028, 20.192], [6.011, 8.426, 20.248], [2.012, 8.406, 20.214], [8.018, 2.351, 20.213], [4.01, 2.355, 20.198]]}}, {"contact_face": "(001)", "contact_strains_percent": [0.4, -1.4], "area_angstrom2": 96.5, "formula": "Al46As54Cu41Ga48", "electron_barrier_eV": 0.45, "hole_barrier_eV": 0.78, "interface_energy_J_per_m2": 0.93, "rough_electron_barriers_at_the_semiconductors_upper_and_lower_faces_from_the_field_in_its_middle_eV": [0.38, 0.52], "k_mesh": [4, 2, 1], "largest_force_eV_per_angstrom": 0.072, "relaxation_settled": true, "thickest_mixed_layer_angstrom": 0.0, "contact_atoms": 87, "contact_atoms_over_3.6_angstrom_from_the_semiconductors": 61, "structure_from_the_learned_potential": {"lattice_angstrom": [[8.019, 0.0, 0.0], [0.0, 12.029, 0.0], [0.055, -0.396, 37.121]], "species": ["Cu", "Cu", "Al", "Al", "Al", "Al", "Cu", "Cu", "Al", "Al", "Al", "Al", "Cu", "Cu", "Cu", "Cu", "Al", "Al", "Al", "Al", "Al", "Al", "Al", "Al", "Cu", "Cu", "As", "As", "As", "As", "As", "As", "Ga", "Ga", "Ga", "Ga", "Ga", "Ga", "As", "As", "As", "As", "As", "As", "Ga", "Ga", "Ga", "Ga", "Ga", "Ga", "As", "As", "As", "As", "As", "As", "Ga", "Ga", "Ga", "Ga", "Ga", "Ga", "As", "As", "As", "As", "As", "As", "Ga", "Ga", "Ga", "Ga", "Ga", "Ga", "As", "As", "As", "As", "As", "As", "Ga", "Ga", "Ga", "Ga", "Ga", "Ga", "As", "As", "As", "As", "As", "As", "Ga", "Ga", "Ga", "Ga", "Ga", "Ga", "As", "As", "As", "As", "As", "As", "Ga", "Ga", "Ga", "Ga", "Ga", "Ga", "As", "As", "As", "As", "As", "As", "Ga", "Ga", "Ga", "Ga", "Ga", "Ga", "As", "As", "As", "As", "As", "As", "Al", "Al", "Al", "Al", "Al", "Cu", "Al", "Cu", "Cu", "Cu", "Cu", "Cu", "Cu", "Al", "Al", "Al", "Cu", "Cu", "Cu", "Al", "Cu", "Cu", "Cu", "Cu", "Cu", "Al", "Al", "Al", "Al", "Al", "Al", "Al", "Al", "Cu", "Cu", "Cu", "Cu", "Al", "Al", "Al", "Al", "Al", "Al", "Al", "Al", "Cu", "Cu", "Cu", "Cu", "Cu", "Cu", "Cu", "Cu", "Al", "Al", "Al", "Al", "Cu", "Cu", "Cu", "Cu"], "cartesian_positions_angstrom": [[2.007, 10.101, -15.866], [6.016, 10.196, -15.704], [6.017, 2.826, -15.502], [8.01, 8.658, -15.585], [4.025, 8.658, -15.587], [2.01, 2.733, -15.477], [8.014, 4.252, -15.45], [4.023, 4.254, -15.448], [3.874, 11.604, -15.101], [0.138, 11.603, -15.1], [2.008, 5.756, -14.842], [6.018, 5.742, -14.84], [2.007, 8.133, -14.276], [6.016, 8.106, -14.264], [7.992, 2.035, -14.18], [4.04, 2.035, -14.18], [6.017, 0.638, -13.953], [2.006, 0.97, -13.35], [2.007, 10.322, -13.282], [6.014, 10.195, -13.12], [0.602, 4.21, -12.985], [3.412, 4.213, -12.985], [0.016, 7.926, -12.854], [3.992, 7.926, -12.853], [4.057, 11.884, -12.665], [7.972, 11.882, -12.664], [3.975, 2.072, -11.568], [0.049, 2.071, -11.568], [4.008, 5.987, -11.371], [0.008, 5.985, -11.373], [8.014, 9.936, -11.281], [4.017, 9.937, -11.281], [6.019, 2.022, -10.092], [2.012, 2.061, -10.016], [6.018, 5.956, -9.966], [2.007, 6.034, -9.95], [2.004, 10.021, -9.787], [6.014, 9.979, -9.777], [6.017, 0.054, -8.564], [6.018, 3.961, -8.558], [2.008, 4.021, -8.543], [2.007, 0.072, -8.539], [6.015, 7.937, -8.476], [2.005, 7.987, -8.463], [4.012, 3.995, -7.115], [0.003, 3.995, -7.115], [4.017, 0.029, -7.106], [8.015, 0.029, -7.106], [4.014, 8.0, -7.055], [8.015, 8.001, -7.055], [4.011, 2.01, -5.676], [4.012, 5.989, -5.672], [4.014, 10.037, -5.69], [8.019, 2.01, -5.676], [8.019, 5.989, -5.672], [8.016, 10.037, -5.69], [6.015, 10.024, -4.253], [6.015, 2.005, -4.253], [6.015, 6.015, -4.253], [2.005, 10.024, -4.253], [2.005, 2.005, -4.253], [2.005, 6.015, -4.253], [6.015, 0.0, -2.835], [6.015, 4.01, -2.835], [6.015, 8.019, -2.835], [2.005, 12.029, -2.835], [2.005, 4.01, -2.835], [2.005, 8.019, -2.835], [0.0, 8.019, -1.418], [0.0, 0.0, -1.418], [0.0, 4.01, -1.418], [4.01, 8.019, -1.418], [4.01, 0.0, -1.418], [4.01, 4.01, -1.418], [0.0, 10.024, 0.0], [0.0, 2.005, 0.0], [0.0, 6.015, 0.0], [4.01, 10.024, 0.0], [4.01, 2.005, 0.0], [4.01, 6.015, 0.0], [2.005, 6.015, 1.418], [2.005, 10.024, 1.418], [2.005, 2.005, 1.418], [6.015, 6.015, 1.418], [6.015, 10.024, 1.418], [6.015, 2.005, 1.418], [2.005, 8.019, 2.835], [2.005, 12.029, 2.835], [2.005, 4.01, 2.835], [6.015, 8.019, 2.835], [6.015, 12.029, 2.835], [6.015, 4.01, 2.835], [4.01, 4.01, 4.253], [4.01, 8.019, 4.253], [4.01, 0.0, 4.253], [8.019, 4.01, 4.253], [8.019, 8.019, 4.253], [8.019, 0.0, 4.253], [4.014, 6.034, 5.671], [4.009, 10.004, 5.686], [4.007, 2.001, 5.669], [8.021, 6.036, 5.684], [8.017, 10.007, 5.695], [8.013, 2.0, 5.677], [2.017, 6.063, 7.081], [6.009, 6.068, 7.087], [2.005, 1.996, 7.075], [6.004, 1.991, 7.083], [2.008, 9.997, 7.106], [6.006, 10.0, 7.11], [2.035, 4.045, 8.446], [6.014, 4.045, 8.448], [2.005, 12.009, 8.496], [5.964, 12.004, 8.512], [2.043, 8.01, 8.618], [5.994, 8.018, 8.631], [0.017, 4.073, 9.791], [4.027, 4.053, 9.852], [7.998, 11.903, 9.841], [3.972, 11.926, 9.955], [0.018, 7.968, 10.014], [4.014, 8.108, 10.132], [0.03, 2.019, 11.121], [4.036, 2.036, 11.225], [8.003, 10.014, 11.477], [0.035, 5.901, 11.496], [4.042, 5.926, 11.513], [3.83, 10.085, 11.596], [6.1, 2.129, 12.616], [1.99, 2.134, 12.623], [5.881, 10.287, 12.933], [6.066, 5.474, 13.03], [2.038, 5.458, 13.036], [1.975, 10.088, 13.142], [0.134, 11.767, 13.237], [4.062, 3.978, 13.363], [0.049, 3.945, 13.377], [0.047, 6.49, 14.22], [4.056, 6.489, 14.208], [6.094, 0.356, 14.313], [2.09, 0.422, 14.364], [2.047, 7.949, 14.352], [6.064, 7.967, 14.379], [4.083, 1.832, 14.516], [6.059, 3.411, 14.749], [4.051, 9.355, 14.682], [2.071, 3.407, 14.757], [0.058, 1.97, 14.809], [0.063, 9.359, 14.724], [6.052, 5.9, 15.698], [2.067, 5.897, 15.703], [4.078, 11.856, 15.799], [0.055, 11.864, 15.858], [0.053, 4.489, 16.013], [2.068, 10.36, 15.869], [4.063, 4.399, 15.976], [6.068, 10.347, 15.898], [0.052, 7.465, 16.441], [2.113, 1.38, 16.588], [4.053, 7.448, 16.434], [6.026, 1.378, 16.566], [2.058, 3.837, 17.31], [4.069, 9.847, 17.274], [6.069, 3.831, 17.301], [0.055, 9.855, 17.292], [2.057, 6.239, 18.139], [4.091, 0.259, 18.21], [6.07, 6.254, 18.127], [0.034, 0.287, 18.222], [2.064, 9.289, 18.582], [4.067, 3.346, 18.689], [6.071, 9.308, 18.63], [0.056, 3.347, 18.697], [2.062, 1.864, 18.947], [4.069, 7.802, 18.844], [6.071, 1.85, 18.957], [0.054, 7.805, 18.849], [2.064, 4.295, 19.944], [4.077, 10.276, 19.773], [6.071, 4.325, 19.896], [0.048, 10.278, 19.776], [2.063, 11.812, 20.091], [4.069, 5.775, 20.188], [6.072, 11.836, 20.215], [0.055, 5.776, 20.192], [2.063, 7.286, 20.362], [4.059, 1.357, 20.437], [6.072, 7.295, 20.362], [0.066, 1.363, 20.446]]}, "structure_relaxed_in_r2scan": {"lattice_angstrom": [[8.019, 0.0, 0.0], [0.0, 12.029, 0.0], [0.057, -0.388, 37.138]], "species": ["Cu", "Cu", "Al", "Al", "Al", "Al", "Cu", "Cu", "Al", "Al", "Al", "Al", "Cu", "Cu", "Cu", "Cu", "Al", "Al", "Al", "Al", "Al", "Al", "Al", "Al", "Cu", "Cu", "As", "As", "As", "As", "As", "As", "Ga", "Ga", "Ga", "Ga", "Ga", "Ga", "As", "As", "As", "As", "As", "As", "Ga", "Ga", "Ga", "Ga", "Ga", "Ga", "As", "As", "As", "As", "As", "As", "Ga", "Ga", "Ga", "Ga", "Ga", "Ga", "As", "As", "As", "As", "As", "As", "Ga", "Ga", "Ga", "Ga", "Ga", "Ga", "As", "As", "As", "As", "As", "As", "Ga", "Ga", "Ga", "Ga", "Ga", "Ga", "As", "As", "As", "As", "As", "As", "Ga", "Ga", "Ga", "Ga", "Ga", "Ga", "As", "As", "As", "As", "As", "As", "Ga", "Ga", "Ga", "Ga", "Ga", "Ga", "As", "As", "As", "As", "As", "As", "Ga", "Ga", "Ga", "Ga", "Ga", "Ga", "As", "As", "As", "As", "As", "As", "Al", "Al", "Al", "Al", "Al", "Cu", "Al", "Cu", "Cu", "Cu", "Cu", "Cu", "Cu", "Al", "Al", "Al", "Cu", "Cu", "Cu", "Al", "Cu", "Cu", "Cu", "Cu", "Cu", "Al", "Al", "Al", "Al", "Al", "Al", "Al", "Al", "Cu", "Cu", "Cu", "Cu", "Al", "Al", "Al", "Al", "Al", "Al", "Al", "Al", "Cu", "Cu", "Cu", "Cu", "Cu", "Cu", "Cu", "Cu", "Al", "Al", "Al", "Al", "Cu", "Cu", "Cu", "Cu"], "cartesian_positions_angstrom": [[2.006, 10.091, -15.87], [6.011, 10.185, -15.713], [6.011, 2.851, -15.507], [8.006, 8.67, -15.567], [4.02, 8.667, -15.565], [2.007, 2.768, -15.486], [8.013, 4.265, -15.44], [4.014, 4.267, -15.428], [3.884, 11.583, -15.104], [0.125, 11.578, -15.102], [2.004, 5.757, -14.844], [6.014, 5.753, -14.854], [2.003, 8.109, -14.271], [6.013, 8.087, -14.26], [7.984, 2.032, -14.187], [4.043, 2.033, -14.182], [6.014, 0.628, -14.005], [2.003, 0.905, -13.494], [2.006, 10.287, -13.332], [6.014, 10.185, -13.178], [0.607, 4.183, -12.969], [3.393, 4.182, -12.964], [0.01, 7.925, -12.851], [3.996, 7.922, -12.851], [4.047, 11.901, -12.65], [7.983, 11.897, -12.65], [3.979, 2.074, -11.516], [0.024, 2.073, -11.519], [4.005, 5.977, -11.367], [-0.002, 5.977, -11.37], [8.007, 9.925, -11.27], [4.014, 9.926, -11.273], [6.013, 2.053, -10.082], [2.002, 2.06, -10.024], [6.012, 5.96, -9.974], [2.002, 6.03, -9.956], [2.001, 10.027, -9.798], [6.011, 9.991, -9.782], [6.013, 0.068, -8.552], [6.014, 3.981, -8.533], [2.003, 4.02, -8.527], [2.004, 0.072, -8.529], [6.012, 7.94, -8.474], [2.003, 7.989, -8.461], [4.006, 3.997, -7.114], [0.001, 3.997, -7.114], [4.015, 0.03, -7.109], [8.012, 0.03, -7.109], [4.012, 8.0, -7.062], [8.013, 8.001, -7.062], [4.01, 2.012, -5.665], [4.01, 5.992, -5.662], [4.013, 10.037, -5.683], [8.019, 2.011, -5.665], [8.019, 5.992, -5.662], [8.016, 10.037, -5.683], [6.015, 10.024, -4.253], [6.015, 2.005, -4.253], [6.015, 6.015, -4.253], [2.005, 10.024, -4.253], [2.005, 2.005, -4.253], [2.005, 6.015, -4.253], [6.015, 0.0, -2.835], [6.015, 4.01, -2.835], [6.015, 8.019, -2.835], [2.005, 12.029, -2.835], [2.005, 4.01, -2.835], [2.005, 8.019, -2.835], [0.0, 8.019, -1.418], [0.0, 0.0, -1.418], [0.0, 4.01, -1.418], [4.01, 8.019, -1.418], [4.01, 0.0, -1.418], [4.01, 4.01, -1.418], [0.0, 10.024, 0.0], [0.0, 2.005, 0.0], [0.0, 6.015, 0.0], [4.01, 10.024, 0.0], [4.01, 2.005, 0.0], [4.01, 6.015, 0.0], [2.005, 6.015, 1.418], [2.005, 10.024, 1.418], [2.005, 2.005, 1.418], [6.015, 6.015, 1.418], [6.015, 10.024, 1.418], [6.015, 2.005, 1.418], [2.005, 8.019, 2.835], [2.005, 12.029, 2.835], [2.005, 4.01, 2.835], [6.015, 8.019, 2.835], [6.015, 12.029, 2.835], [6.015, 4.01, 2.835], [4.01, 4.01, 4.253], [4.01, 8.019, 4.253], [4.01, 0.0, 4.253], [8.019, 4.01, 4.253], [8.019, 8.019, 4.253], [8.019, 0.0, 4.253], [4.016, 6.037, 5.659], [4.01, 10.006, 5.679], [4.005, 2.0, 5.655], [8.022, 6.037, 5.67], [8.018, 10.009, 5.688], [8.012, 2.0, 5.665], [2.018, 6.068, 7.076], [6.012, 6.072, 7.082], [2.003, 1.993, 7.069], [6.001, 1.988, 7.075], [2.01, 9.991, 7.112], [6.009, 9.99, 7.117], [2.036, 4.044, 8.415], [6.01, 4.044, 8.414], [2.003, 12.013, 8.48], [5.961, 12.007, 8.492], [2.043, 8.004, 8.609], [6.002, 8.009, 8.622], [0.015, 4.055, 9.762], [4.027, 4.037, 9.836], [7.992, 11.91, 9.843], [3.971, 11.926, 9.951], [0.024, 7.974, 10.029], [4.019, 8.103, 10.134], [0.024, 2.033, 11.101], [4.036, 2.038, 11.21], [7.98, 10.025, 11.451], [0.037, 5.873, 11.451], [4.042, 5.906, 11.482], [3.841, 10.082, 11.565], [6.103, 2.152, 12.62], [1.983, 2.121, 12.615], [5.873, 10.252, 12.931], [6.075, 5.506, 13.004], [2.034, 5.493, 13.007], [1.995, 10.111, 13.109], [0.125, 11.67, 13.343], [4.068, 4.013, 13.411], [0.05, 3.963, 13.416], [0.049, 6.483, 14.236], [4.057, 6.503, 14.21], [6.073, 0.343, 14.296], [2.102, 0.418, 14.36], [2.046, 7.951, 14.369], [6.075, 7.966, 14.399], [4.084, 1.839, 14.564], [6.065, 3.405, 14.775], [4.054, 9.342, 14.73], [2.066, 3.393, 14.766], [0.052, 1.942, 14.804], [0.068, 9.354, 14.76], [6.052, 5.887, 15.703], [2.065, 5.876, 15.711], [4.08, 11.843, 15.807], [0.054, 11.866, 15.898], [0.05, 4.468, 16.014], [2.064, 10.362, 15.856], [4.062, 4.394, 15.986], [6.074, 10.348, 15.894], [0.058, 7.46, 16.452], [2.104, 1.368, 16.597], [4.059, 7.44, 16.444], [6.031, 1.352, 16.579], [2.056, 3.846, 17.334], [4.067, 9.842, 17.276], [6.067, 3.839, 17.332], [0.06, 9.853, 17.296], [2.062, 6.255, 18.159], [4.088, 0.262, 18.224], [6.069, 6.276, 18.147], [0.034, 0.289, 18.252], [2.062, 9.3, 18.62], [4.062, 3.34, 18.727], [6.072, 9.318, 18.665], [0.056, 3.343, 18.733], [2.062, 1.861, 18.94], [4.066, 7.806, 18.829], [6.065, 1.851, 18.955], [0.052, 7.804, 18.837], [2.063, 4.316, 19.952], [4.074, 10.264, 19.756], [6.068, 4.336, 19.894], [0.048, 10.262, 19.765], [2.062, 11.82, 20.13], [4.069, 5.79, 20.201], [6.07, 11.829, 20.211], [0.051, 5.795, 20.205], [2.061, 7.297, 20.395], [4.06, 1.378, 20.463], [6.068, 7.316, 20.398], [0.061, 1.386, 20.47]]}}, {"contact_face": "(31-1)", "contact_strains_percent": [1.1, -0.6], "area_angstrom2": 96.5, "formula": "Al50As54Cu49Ga48", "electron_barrier_eV": 0.54, "hole_barrier_eV": 0.68, "interface_energy_J_per_m2": 1.0, "rough_electron_barriers_at_the_semiconductors_upper_and_lower_faces_from_the_field_in_its_middle_eV": [0.67, 0.42], "k_mesh": [4, 2, 1], "largest_force_eV_per_angstrom": 0.056, "relaxation_settled": true, "thickest_mixed_layer_angstrom": 0.0, "contact_atoms": 99, "contact_atoms_over_3.6_angstrom_from_the_semiconductors": 72, "structure_from_the_learned_potential": {"lattice_angstrom": [[-8.019, 0.0, 0.0], [-4.01, -12.029, 0.0], [-3.666, -5.898, 38.805]], "species": ["Cu", "Cu", "Cu", "Cu", "Al", "Al", "Al", "Al", "Cu", "Cu", "Al", "Cu", "Cu", "Al", "Cu", "Cu", "Cu", "Al", "Al", "Al", "Cu", "Cu", "Cu", "Cu", "Al", "Al", "Al", "Al", "As", "As", "As", "As", "As", "As", "Ga", "Ga", "Ga", "Ga", "Ga", "Ga", "As", "As", "As", "As", "As", "As", "Ga", "Ga", "Ga", "Ga", "Ga", "Ga", "As", "As", "As", "As", "As", "As", "Ga", "Ga", "Ga", "Ga", "Ga", "Ga", "As", "As", "As", "As", "As", "As", "Ga", "Ga", "Ga", "Ga", "Ga", "Ga", "As", "As", "As", "As", "As", "As", "Ga", "Ga", "Ga", "Ga", "Ga", "Ga", "As", "As", "As", "As", "As", "As", "Ga", "Ga", "Ga", "Ga", "Ga", "Ga", "As", "As", "As", "As", "As", "As", "Ga", "Ga", "Ga", "Ga", "Ga", "Ga", "As", "As", "As", "As", "As", "As", "Ga", "Ga", "Ga", "Ga", "Ga", "Ga", "As", "As", "As", "As", "As", "As", "Al", "Al", "Cu", "Al", "Cu", "Al", "Cu", "Al", "Cu", "Cu", "Cu", "Cu", "Cu", "Al", "Al", "Al", "Al", "Al", "Al", "Cu", "Cu", "Cu", "Cu", "Al", "Al", "Cu", "Cu", "Al", "Al", "Al", "Al", "Cu", "Cu", "Cu", "Cu", "Al", "Al", "Al", "Al", "Cu", "Cu", "Al", "Al", "Cu", "Cu", "Cu", "Cu", "Al", "Al", "Al", "Al", "Cu", "Cu", "Cu", "Cu", "Al", "Al", "Al", "Al", "Cu", "Cu", "Al", "Al", "Cu", "Cu", "Cu", "Cu", "Al", "Al", "Al", "Al"], "cartesian_positions_angstrom": [[-5.976, -10.004, -16.008], [-3.961, -3.992, -16.011], [-10.184, -10.184, -15.98], [-8.138, -4.226, -15.847], [-5.862, -5.554, -15.814], [-7.935, -11.499, -15.686], [-2.31, -5.896, -15.614], [-4.316, -11.942, -15.596], [-7.976, -6.641, -14.962], [-6.026, -0.531, -14.801], [-4.14, -2.079, -14.582], [-7.932, -2.122, -14.53], [-10.03, -8.128, -14.476], [-5.975, -8.072, -14.476], [-4.075, -9.736, -14.323], [-2.086, -3.677, -14.28], [-6.001, -3.711, -14.229], [-6.208, -10.737, -13.624], [-9.801, -10.423, -13.514], [-1.914, -1.384, -13.258], [-6.075, -5.97, -13.246], [-9.954, -5.929, -13.182], [-11.933, -11.964, -13.021], [-4.104, -0.152, -13.032], [-8.056, -4.132, -12.929], [-8.19, -7.987, -12.847], [-3.828, -7.785, -12.834], [-4.02, -4.178, -12.842], [-7.988, -10.126, -11.536], [-3.941, -10.009, -11.525], [-8.013, -1.998, -11.521], [-4.01, -2.051, -11.45], [-8.056, -6.048, -11.292], [-4.021, -6.005, -11.209], [-5.94, -10.066, -9.995], [-1.994, -2.017, -9.997], [-6.01, -1.961, -10.004], [-10.009, -10.049, -9.969], [-6.059, -6.018, -9.804], [-10.017, -5.997, -9.772], [-1.991, -0.02, -8.563], [-10.021, -12.032, -8.539], [-6.023, -8.082, -8.52], [-6.04, -3.955, -8.52], [-10.007, -8.069, -8.502], [-2.0, -3.956, -8.479], [-8.006, -12.034, -7.118], [-12.031, -12.024, -7.107], [-4.024, -3.995, -7.086], [-4.008, -8.037, -7.084], [-8.016, -8.046, -7.064], [-8.02, -3.992, -7.061], [-8.015, -6.021, -5.678], [-8.018, -1.988, -5.669], [-4.013, -6.017, -5.688], [-4.011, -1.997, -5.678], [-8.018, -10.048, -5.672], [-4.011, -10.033, -5.675], [-6.015, -10.024, -4.253], [-6.015, -6.015, -4.253], [-10.024, -10.024, -4.253], [-10.024, -6.015, -4.253], [-2.005, -2.005, -4.253], [-6.015, -2.005, -4.253], [-6.015, -8.019, -2.835], [-6.015, -4.01, -2.835], [-10.024, -8.019, -2.835], [-2.005, -4.01, -2.835], [-2.005, 0.0, -2.835], [-6.015, 0.0, -2.835], [-4.01, -12.029, -1.418], [-4.01, -8.019, -1.418], [-8.019, -12.029, -1.418], [-8.019, -8.019, -1.418], [-8.019, -4.01, -1.418], [-4.01, -4.01, -1.418], [-4.01, -10.024, 0.0], [-4.01, -6.015, 0.0], [-8.019, -10.024, 0.0], [-8.019, -6.015, 0.0], [-8.019, -2.005, 0.0], [-4.01, -2.005, 0.0], [-6.015, -2.005, 1.418], [-10.024, -10.024, 1.418], [-2.005, -2.005, 1.418], [-6.015, -10.024, 1.418], [-6.015, -6.015, 1.418], [-2.005, -6.015, 1.418], [-10.024, -12.029, 2.835], [-10.024, -8.019, 2.835], [-6.015, -12.029, 2.835], [-6.015, -8.019, 2.835], [-6.015, -4.01, 2.835], [-2.005, -4.01, 2.835], [-4.01, -4.01, 4.253], [-8.019, -12.029, 4.253], [-8.019, -4.01, 4.253], [-4.01, -12.029, 4.253], [-4.01, -8.019, 4.253], [-8.019, -8.019, 4.253], [-4.017, -2.012, 5.665], [-8.027, -10.024, 5.668], [-8.016, -2.014, 5.671], [-4.004, -10.028, 5.665], [-4.006, -6.005, 5.679], [-8.025, -6.008, 5.68], [-6.014, -10.015, 7.067], [-2.011, -2.037, 7.071], [-10.027, -10.032, 7.094], [-6.013, -2.002, 7.093], [-6.017, -6.008, 7.093], [-2.006, -5.991, 7.112], [-2.021, -0.022, 8.444], [-10.033, -8.016, 8.5], [-5.997, -8.019, 8.494], [-6.014, -0.01, 8.525], [-6.007, -4.0, 8.534], [-2.026, -3.99, 8.577], [-4.066, -12.0, 9.869], [-8.016, -8.0, 9.875], [-3.969, -0.013, 9.909], [-4.001, -7.989, 9.932], [-8.0, -3.936, 9.954], [-4.048, -4.055, 10.018], [-7.913, -10.018, 11.305], [-4.099, -10.022, 11.331], [-7.904, -6.002, 11.327], [-8.034, -1.912, 11.418], [-4.071, -6.056, 11.443], [-4.092, -1.988, 11.428], [-10.011, -10.561, 12.384], [-1.957, -5.821, 12.686], [-6.0, -10.137, 12.674], [-2.054, -2.179, 12.778], [-6.007, -5.912, 12.848], [-6.063, -1.362, 12.887], [-8.066, -7.431, 13.372], [-5.691, -8.053, 14.027], [-7.848, -9.838, 14.229], [-4.045, -10.107, 14.182], [-3.958, -1.691, 14.218], [-5.774, -3.79, 14.303], [-2.046, -4.059, 14.335], [-10.072, -8.621, 14.312], [-7.986, -2.752, 14.395], [-4.19, -5.65, 14.544], [-6.244, -11.715, 14.582], [-7.606, -5.365, 14.717], [-9.606, -11.495, 14.752], [-9.849, -6.342, 15.272], [-7.879, -0.349, 15.378], [-1.918, -1.895, 15.622], [-3.916, -7.906, 15.698], [-5.87, -1.926, 15.754], [-7.859, -7.963, 15.778], [-5.887, -9.525, 16.053], [-3.899, -3.493, 16.036], [-1.557, -4.13, 16.784], [-3.532, -10.16, 16.702], [-7.994, -10.582, 16.849], [-6.0, -4.55, 16.877], [-3.72, -5.837, 17.106], [-5.738, -11.855, 17.108], [-5.948, -0.021, 17.196], [-7.952, -6.03, 17.18], [-5.659, -7.321, 17.439], [-3.642, -1.317, 17.448], [-8.145, -1.734, 17.462], [-10.122, -7.737, 17.427], [-7.784, -8.386, 18.252], [-5.77, -2.358, 18.247], [-3.787, -3.936, 18.55], [-5.788, -9.956, 18.558], [-9.832, -9.953, 18.555], [-7.832, -3.934, 18.568], [-11.85, -11.52, 18.878], [-9.849, -5.51, 18.905], [-7.481, -6.139, 19.642], [-5.511, -0.135, 19.681], [-1.938, -0.57, 19.644], [-3.959, -6.57, 19.638], [-9.697, -7.862, 19.947], [-7.682, -1.857, 19.966], [-3.874, -2.039, 19.991], [-5.864, -8.06, 19.994], [-3.601, -9.35, 20.31], [-1.6, -3.326, 20.294], [-6.048, -3.768, 20.311], [-8.06, -9.77, 20.325], [-5.707, -10.407, 21.081], [-3.713, -4.405, 21.073], [-9.763, -5.97, 21.419], [-11.78, -11.98, 21.399], [-7.709, -11.986, 21.388], [-5.728, -5.984, 21.435], [-5.781, -1.572, 21.761], [-7.768, -7.525, 21.7], [-5.438, -8.2, 22.51], [-3.398, -2.143, 22.473], [-7.913, -2.616, 22.49], [-9.93, -8.561, 22.381]]}, "structure_relaxed_in_r2scan": {"lattice_angstrom": [[-8.019, 0.0, 0.0], [-4.01, -12.029, 0.0], [-3.635, -5.886, 38.836]], "species": ["Cu", "Cu", "Cu", "Cu", "Al", "Al", "Al", "Al", "Cu", "Cu", "Al", "Cu", "Cu", "Al", "Cu", "Cu", "Cu", "Al", "Al", "Al", "Cu", "Cu", "Cu", "Cu", "Al", "Al", "Al", "Al", "As", "As", "As", "As", "As", "As", "Ga", "Ga", "Ga", "Ga", "Ga", "Ga", "As", "As", "As", "As", "As", "As", "Ga", "Ga", "Ga", "Ga", "Ga", "Ga", "As", "As", "As", "As", "As", "As", "Ga", "Ga", "Ga", "Ga", "Ga", "Ga", "As", "As", "As", "As", "As", "As", "Ga", "Ga", "Ga", "Ga", "Ga", "Ga", "As", "As", "As", "As", "As", "As", "Ga", "Ga", "Ga", "Ga", "Ga", "Ga", "As", "As", "As", "As", "As", "As", "Ga", "Ga", "Ga", "Ga", "Ga", "Ga", "As", "As", "As", "As", "As", "As", "Ga", "Ga", "Ga", "Ga", "Ga", "Ga", "As", "As", "As", "As", "As", "As", "Ga", "Ga", "Ga", "Ga", "Ga", "Ga", "As", "As", "As", "As", "As", "As", "Al", "Al", "Cu", "Al", "Cu", "Al", "Cu", "Al", "Cu", "Cu", "Cu", "Cu", "Cu", "Al", "Al", "Al", "Al", "Al", "Al", "Cu", "Cu", "Cu", "Cu", "Al", "Al", "Cu", "Cu", "Al", "Al", "Al", "Al", "Cu", "Cu", "Cu", "Cu", "Al", "Al", "Al", "Al", "Cu", "Cu", "Al", "Al", "Cu", "Cu", "Cu", "Cu", "Al", "Al", "Al", "Al", "Cu", "Cu", "Cu", "Cu", "Al", "Al", "Al", "Al", "Cu", "Cu", "Al", "Al", "Cu", "Cu", "Cu", "Cu", "Al", "Al", "Al", "Al"], "cartesian_positions_angstrom": [[-6.01, -10.022, -16.047], [-3.966, -3.998, -16.052], [-10.182, -10.19, -16.019], [-8.158, -4.251, -15.878], [-5.871, -5.561, -15.84], [-7.953, -11.511, -15.663], [-2.323, -5.905, -15.634], [-4.343, -11.954, -15.609], [-7.982, -6.664, -14.992], [-6.056, -0.54, -14.807], [-4.146, -2.085, -14.609], [-7.939, -2.134, -14.642], [-10.033, -8.139, -14.491], [-5.967, -8.086, -14.496], [-4.069, -9.733, -14.424], [-2.097, -3.665, -14.28], [-6.002, -3.72, -14.256], [-6.188, -10.737, -13.674], [-9.808, -10.431, -13.565], [-1.878, -1.406, -13.308], [-6.081, -5.95, -13.305], [-9.938, -5.923, -13.227], [-11.96, -11.932, -12.977], [-4.053, -0.129, -13.002], [-8.049, -4.042, -12.895], [-8.184, -8.056, -12.873], [-3.838, -7.83, -12.838], [-4.039, -4.105, -12.799], [-7.981, -10.129, -11.491], [-3.922, -9.981, -11.472], [-8.04, -1.974, -11.426], [-4.032, -2.01, -11.396], [-8.061, -6.058, -11.352], [-3.988, -5.993, -11.242], [-5.941, -10.07, -9.994], [-2.018, -2.017, -9.962], [-6.026, -1.942, -9.973], [-9.995, -10.048, -9.95], [-6.044, -6.02, -9.859], [-10.003, -6.007, -9.797], [-1.99, -0.014, -8.53], [-10.02, -12.021, -8.5], [-6.019, -8.07, -8.524], [-6.041, -3.965, -8.528], [-10.002, -8.06, -8.485], [-2.002, -3.974, -8.47], [-8.002, -12.03, -7.104], [-12.031, -12.023, -7.095], [-4.03, -4.002, -7.094], [-4.01, -8.034, -7.091], [-8.007, -8.041, -7.069], [-8.017, -3.996, -7.07], [-8.014, -6.018, -5.673], [-8.016, -1.993, -5.663], [-4.014, -6.016, -5.683], [-4.011, -2.0, -5.673], [-8.015, -10.04, -5.662], [-4.012, -10.029, -5.666], [-6.015, -10.024, -4.253], [-6.015, -6.015, -4.253], [-10.024, -10.024, -4.253], [-10.024, -6.015, -4.253], [-2.005, -2.005, -4.253], [-6.015, -2.005, -4.253], [-6.015, -8.019, -2.835], [-6.015, -4.01, -2.835], [-10.024, -8.019, -2.835], [-2.005, -4.01, -2.835], [-2.005, 0.0, -2.835], [-6.015, 0.0, -2.835], [-4.01, -12.029, -1.418], [-4.01, -8.019, -1.418], [-8.019, -12.029, -1.418], [-8.019, -8.019, -1.418], [-8.019, -4.01, -1.418], [-4.01, -4.01, -1.418], [-4.01, -10.024, 0.0], [-4.01, -6.015, 0.0], [-8.019, -10.024, 0.0], [-8.019, -6.015, 0.0], [-8.019, -2.005, 0.0], [-4.01, -2.005, 0.0], [-6.015, -2.005, 1.418], [-10.024, -10.024, 1.418], [-2.005, -2.005, 1.418], [-6.015, -10.024, 1.418], [-6.015, -6.015, 1.418], [-2.005, -6.015, 1.418], [-10.024, -12.029, 2.835], [-10.024, -8.019, 2.835], [-6.015, -12.029, 2.835], [-6.015, -8.019, 2.835], [-6.015, -4.01, 2.835], [-2.005, -4.01, 2.835], [-4.01, -4.01, 4.253], [-8.019, -12.029, 4.253], [-8.019, -4.01, 4.253], [-4.01, -12.029, 4.253], [-4.01, -8.019, 4.253], [-8.019, -8.019, 4.253], [-4.017, -2.014, 5.663], [-8.03, -10.022, 5.661], [-8.016, -2.018, 5.664], [-4.007, -10.026, 5.659], [-4.009, -6.006, 5.675], [-8.029, -6.009, 5.677], [-6.018, -10.012, 7.063], [-2.009, -2.058, 7.069], [-10.031, -10.029, 7.093], [-6.016, -2.008, 7.095], [-6.02, -6.014, 7.095], [-2.011, -5.997, 7.118], [-2.015, -0.031, 8.405], [-10.042, -8.018, 8.495], [-6.0, -8.023, 8.492], [-6.021, -0.009, 8.507], [-6.014, -4.009, 8.527], [-2.027, -4.003, 8.581], [-4.08, -12.008, 9.856], [-8.023, -8.015, 9.882], [-3.958, -0.008, 9.867], [-4.01, -8.001, 9.947], [-7.998, -3.943, 9.977], [-4.059, -4.064, 10.026], [-7.925, -10.049, 11.253], [-4.111, -10.046, 11.308], [-7.92, -6.025, 11.336], [-8.044, -1.904, 11.398], [-4.082, -6.069, 11.457], [-4.107, -1.966, 11.384], [-10.012, -10.487, 12.403], [-1.969, -5.79, 12.693], [-6.026, -10.107, 12.656], [-2.07, -2.28, 12.727], [-6.019, -5.895, 12.864], [-6.059, -1.448, 12.897], [-8.061, -7.395, 13.413], [-5.702, -8.04, 14.034], [-7.824, -9.825, 14.29], [-4.083, -10.098, 14.216], [-3.933, -1.692, 14.256], [-5.786, -3.778, 14.305], [-2.046, -4.053, 14.342], [-10.068, -8.618, 14.312], [-7.994, -2.741, 14.432], [-4.205, -5.614, 14.592], [-6.222, -11.703, 14.592], [-7.606, -5.345, 14.758], [-9.593, -11.503, 14.73], [-9.863, -6.34, 15.295], [-7.865, -0.346, 15.393], [-1.915, -1.878, 15.652], [-3.918, -7.899, 15.715], [-5.854, -1.91, 15.764], [-7.872, -7.954, 15.81], [-5.873, -9.5, 16.067], [-3.88, -3.482, 16.054], [-1.542, -4.117, 16.785], [-3.536, -10.154, 16.717], [-7.997, -10.557, 16.838], [-5.998, -4.526, 16.865], [-3.724, -5.834, 17.12], [-5.725, -11.845, 17.119], [-5.942, -0.005, 17.198], [-7.938, -6.02, 17.194], [-5.67, -7.3, 17.449], [-3.648, -1.287, 17.46], [-8.137, -1.722, 17.468], [-10.124, -7.722, 17.447], [-7.804, -8.381, 18.284], [-5.775, -2.352, 18.26], [-3.791, -3.926, 18.562], [-5.795, -9.956, 18.57], [-9.827, -9.941, 18.556], [-7.826, -3.919, 18.575], [-11.823, -11.498, 18.888], [-9.838, -5.495, 18.914], [-7.485, -6.127, 19.652], [-5.498, -0.138, 19.68], [-1.919, -0.575, 19.631], [-3.947, -6.572, 19.646], [-9.69, -7.862, 19.972], [-7.681, -1.846, 19.973], [-3.862, -2.032, 20.001], [-5.863, -8.051, 19.995], [-3.614, -9.329, 20.309], [-1.598, -3.315, 20.307], [-6.045, -3.759, 20.314], [-8.05, -9.772, 20.317], [-5.708, -10.422, 21.092], [-3.717, -4.406, 21.082], [-9.765, -5.974, 21.436], [-11.757, -11.972, 21.396], [-7.688, -11.978, 21.376], [-5.73, -5.981, 21.439], [-5.751, -1.57, 21.781], [-7.745, -7.508, 21.705], [-5.426, -8.216, 22.5], [-3.352, -2.13, 22.454], [-7.907, -2.606, 22.472], [-9.896, -8.579, 22.392]]}}, {"contact_face": "(111)", "contact_strains_percent": [1.0, -0.6], "area_angstrom2": 96.5, "formula": "Al46As54Cu41Ga48", "electron_barrier_eV": 0.28, "hole_barrier_eV": 0.94, "interface_energy_J_per_m2": 1.01, "k_mesh": [4, 2, 1], "largest_force_eV_per_angstrom": 0.061, "relaxation_settled": true, "thickest_mixed_layer_angstrom": 0.0, "contact_atoms": 87, "contact_atoms_over_3.6_angstrom_from_the_semiconductors": 60, "structure_from_the_learned_potential": {"lattice_angstrom": [[-8.019, 0.0, 0.0], [-4.01, -12.029, 0.0], [1.905, 2.034, 37.257]], "species": ["Al", "Al", "Cu", "Al", "Al", "Al", "Al", "Cu", "Al", "Al", "Cu", "Cu", "Cu", "Cu", "Cu", "Cu", "Cu", "Al", "Al", "Cu", "Al", "Cu", "Al", "Al", "Al", "Cu", "Al", "Al", "As", "As", "As", "As", "As", "As", "Ga", "Ga", "Ga", "Ga", "Ga", "Ga", "As", "As", "As", "As", "As", "As", "Ga", "Ga", "Ga", "Ga", "Ga", "Ga", "As", "As", "As", "As", "As", "As", "Ga", "Ga", "Ga", "Ga", "Ga", "Ga", "As", "As", "As", "As", "As", "As", "Ga", "Ga", "Ga", "Ga", "Ga", "Ga", "As", "As", "As", "As", "As", "As", "Ga", "Ga", "Ga", "Ga", "Ga", "Ga", "As", "As", "As", "As", "As", "As", "Ga", "Ga", "Ga", "Ga", "Ga", "Ga", "As", "As", "As", "As", "As", "As", "Ga", "Ga", "Ga", "Ga", "Ga", "Ga", "As", "As", "As", "As", "As", "As", "Ga", "Ga", "Ga", "Ga", "Ga", "Ga", "As", "As", "As", "As", "As", "As", "Al", "Al", "Cu", "Al", "Al", "Al", "Al", "Al", "Al", "Cu", "Cu", "Cu", "Cu", "Cu", "Cu", "Cu", "Cu", "Al", "Al", "Cu", "Al", "Al", "Al", "Al", "Cu", "Al", "Al", "Al", "Al", "Cu", "Cu", "Cu", "Cu", "Cu", "Cu", "Cu", "Cu", "Al", "Al", "Al", "Al", "Al", "Al", "Cu", "Cu", "Al", "Al", "Al", "Al", "Cu", "Cu", "Cu", "Cu", "Cu", "Cu", "Cu", "Cu", "Al", "Al"], "cartesian_positions_angstrom": [[-6.212, -9.84, -15.892], [-9.891, -6.15, -15.852], [-2.111, -1.952, -15.864], [-4.064, -7.975, -15.802], [-3.869, -0.081, -15.818], [-8.252, -3.68, -15.789], [-6.035, -1.958, -15.744], [-8.056, -7.99, -15.743], [-9.799, -9.697, -15.445], [-3.842, -3.708, -15.45], [-4.094, -10.313, -14.708], [-6.146, -4.194, -14.627], [-10.107, -11.946, -14.492], [-4.261, -5.969, -14.48], [-7.977, -5.916, -14.298], [-6.001, -11.986, -14.285], [-6.04, -7.856, -14.255], [-2.141, -4.933, -13.51], [-2.14, -2.301, -13.449], [-5.965, -2.066, -13.25], [-8.399, -8.162, -13.195], [-10.187, -9.905, -13.044], [-6.06, -9.924, -13.029], [-8.183, -11.992, -12.973], [-3.84, -8.071, -12.967], [-4.315, -3.952, -12.908], [-7.925, -0.042, -12.882], [-7.747, -3.9, -12.835], [-8.032, -6.097, -11.576], [-3.934, -6.0, -11.555], [-4.006, -2.009, -11.481], [-8.1, -10.015, -11.382], [-7.99, -1.97, -11.317], [-4.059, -10.061, -11.271], [-5.982, -6.051, -10.117], [-10.009, -6.004, -10.037], [-2.047, -2.018, -9.914], [-5.964, -2.005, -9.89], [-6.094, -10.027, -9.8], [-10.058, -10.01, -9.786], [-5.996, -4.076, -8.598], [-1.994, -4.043, -8.555], [-6.021, -7.962, -8.536], [-10.017, -7.951, -8.517], [-2.03, -0.034, -8.478], [-6.0, -0.02, -8.467], [-7.996, -4.018, -7.133], [-4.011, -4.04, -7.125], [-4.013, -8.005, -7.096], [-8.016, -7.988, -7.085], [-0.004, -0.012, -7.062], [-8.023, -12.039, -7.026], [-8.017, -5.996, -5.679], [-8.016, -2.027, -5.686], [-4.011, -6.016, -5.678], [-4.012, -2.04, -5.68], [-8.016, -10.006, -5.676], [-4.012, -10.018, -5.686], [-6.015, -10.024, -4.253], [-6.015, -6.015, -4.253], [-10.024, -10.024, -4.253], [-10.024, -6.015, -4.253], [-2.005, -2.005, -4.253], [-6.015, -2.005, -4.253], [-6.015, -8.019, -2.835], [-6.015, -4.01, -2.835], [-10.024, -8.019, -2.835], [-2.005, -4.01, -2.835], [-2.005, 0.0, -2.835], [-6.015, 0.0, -2.835], [-4.01, -12.029, -1.418], [-4.01, -8.019, -1.418], [-8.019, -12.029, -1.418], [-8.019, -8.019, -1.418], [-8.019, -4.01, -1.418], [-4.01, -4.01, -1.418], [-4.01, -10.024, 0.0], [-4.01, -6.015, 0.0], [-8.019, -10.024, 0.0], [-8.019, -6.015, 0.0], [-8.019, -2.005, 0.0], [-4.01, -2.005, 0.0], [-6.015, -2.005, 1.418], [-10.024, -10.024, 1.418], [-2.005, -2.005, 1.418], [-6.015, -10.024, 1.418], [-6.015, -6.015, 1.418], [-2.005, -6.015, 1.418], [-10.024, -12.029, 2.835], [-10.024, -8.019, 2.835], [-6.015, -12.029, 2.835], [-6.015, -8.019, 2.835], [-6.015, -4.01, 2.835], [-2.005, -4.01, 2.835], [-4.01, -4.01, 4.253], [-8.019, -12.029, 4.253], [-8.019, -4.01, 4.253], [-4.01, -12.029, 4.253], [-4.01, -8.019, 4.253], [-8.019, -8.019, 4.253], [-4.014, -2.01, 5.659], [-8.022, -10.027, 5.666], [-8.021, -2.008, 5.687], [-4.004, -10.031, 5.682], [-4.006, -6.012, 5.688], [-8.027, -6.002, 5.691], [-6.022, -10.04, 7.07], [-2.026, -2.021, 7.076], [-6.001, -1.998, 7.082], [-10.013, -10.034, 7.088], [-6.016, -5.985, 7.092], [-2.008, -6.005, 7.117], [-6.016, -8.019, 8.473], [-2.051, -0.026, 8.498], [-10.013, -8.035, 8.525], [-5.963, -0.008, 8.529], [-5.975, -3.974, 8.548], [-2.066, -3.993, 8.562], [-4.02, -12.016, 9.809], [-8.024, -3.924, 9.852], [-4.03, -8.003, 9.878], [-7.987, -8.068, 9.906], [-3.99, -0.013, 10.022], [-4.035, -3.953, 10.082], [-4.116, -10.054, 11.272], [-7.988, -5.978, 11.321], [-4.064, -6.056, 11.404], [-8.049, -1.95, 11.418], [-7.925, -10.006, 11.49], [-3.976, -1.949, 11.577], [-10.127, -10.221, 12.638], [-2.032, -5.99, 12.801], [-6.058, -5.828, 12.833], [-6.097, -1.551, 12.919], [-5.873, -10.763, 13.038], [-7.937, -3.979, 13.084], [-1.886, -1.439, 13.097], [-4.867, -7.913, 13.319], [-7.681, -7.66, 13.398], [-4.015, -2.242, 14.13], [-10.044, -8.073, 14.175], [-8.11, -10.004, 14.19], [-2.066, -3.955, 14.23], [-5.928, -3.868, 14.406], [-3.856, -9.852, 14.473], [-4.004, -5.591, 14.477], [-10.016, -11.699, 14.512], [-0.316, -0.105, 15.241], [-6.276, -6.145, 15.363], [-1.996, -1.875, 15.626], [-6.171, -9.746, 15.671], [-3.846, -0.08, 15.638], [-6.073, -1.881, 15.667], [-9.869, -6.058, 15.707], [-8.021, -7.927, 15.799], [-8.234, -3.76, 15.795], [-3.96, -7.874, 15.818], [-9.752, -9.664, 16.134], [-3.74, -3.639, 16.12], [-6.095, -4.084, 17.01], [-4.099, -10.106, 17.045], [-4.191, -5.914, 17.118], [-10.191, -11.953, 17.053], [-5.962, -11.899, 17.201], [-7.952, -5.898, 17.281], [-8.061, -1.69, 17.3], [-6.028, -7.72, 17.339], [-8.37, -8.202, 18.23], [-2.376, -2.16, 18.142], [-2.249, -5.772, 18.561], [-8.266, -11.801, 18.539], [-6.115, -9.94, 18.573], [-8.097, -3.904, 18.585], [-4.106, -3.897, 18.589], [-10.1, -9.956, 18.606], [-5.945, -2.044, 18.586], [-3.925, -8.086, 18.612], [-11.846, -11.695, 18.956], [-5.824, -5.635, 19.027], [-8.164, -6.116, 19.874], [-2.169, -0.108, 19.822], [-6.253, -7.953, 19.906], [-8.255, -1.951, 19.924], [-4.028, -1.884, 20.093], [-10.023, -7.925, 20.079], [-2.09, -3.733, 20.124], [-8.108, -9.783, 20.2], [-10.403, -10.357, 21.104], [-4.416, -4.195, 21.073]]}, "structure_relaxed_in_r2scan": {"lattice_angstrom": [[-8.019, 0.0, 0.0], [-4.01, -12.029, 0.0], [1.954, 2.033, 37.304]], "species": ["Al", "Al", "Cu", "Al", "Al", "Al", "Al", "Cu", "Al", "Al", "Cu", "Cu", "Cu", "Cu", "Cu", "Cu", "Cu", "Al", "Al", "Cu", "Al", "Cu", "Al", "Al", "Al", "Cu", "Al", "Al", "As", "As", "As", "As", "As", "As", "Ga", "Ga", "Ga", "Ga", "Ga", "Ga", "As", "As", "As", "As", "As", "As", "Ga", "Ga", "Ga", "Ga", "Ga", "Ga", "As", "As", "As", "As", "As", "As", "Ga", "Ga", "Ga", "Ga", "Ga", "Ga", "As", "As", "As", "As", "As", "As", "Ga", "Ga", "Ga", "Ga", "Ga", "Ga", "As", "As", "As", "As", "As", "As", "Ga", "Ga", "Ga", "Ga", "Ga", "Ga", "As", "As", "As", "As", "As", "As", "Ga", "Ga", "Ga", "Ga", "Ga", "Ga", "As", "As", "As", "As", "As", "As", "Ga", "Ga", "Ga", "Ga", "Ga", "Ga", "As", "As", "As", "As", "As", "As", "Ga", "Ga", "Ga", "Ga", "Ga", "Ga", "As", "As", "As", "As", "As", "As", "Al", "Al", "Cu", "Al", "Al", "Al", "Al", "Al", "Al", "Cu", "Cu", "Cu", "Cu", "Cu", "Cu", "Cu", "Cu", "Al", "Al", "Cu", "Al", "Al", "Al", "Al", "Cu", "Al", "Al", "Al", "Al", "Cu", "Cu", "Cu", "Cu", "Cu", "Cu", "Cu", "Cu", "Al", "Al", "Al", "Al", "Al", "Al", "Cu", "Cu", "Al", "Al", "Al", "Al", "Cu", "Cu", "Cu", "Cu", "Cu", "Cu", "Cu", "Cu", "Al", "Al"], "cartesian_positions_angstrom": [[-6.193, -9.875, -15.924], [-9.897, -6.18, -15.867], [-2.115, -1.94, -15.931], [-4.035, -7.999, -15.805], [-3.888, -0.084, -15.836], [-8.264, -3.684, -15.765], [-6.058, -1.967, -15.76], [-8.045, -8.001, -15.767], [-9.777, -9.732, -15.482], [-3.846, -3.708, -15.461], [-4.073, -10.355, -14.737], [-6.13, -4.217, -14.62], [-10.1, -11.953, -14.498], [-4.261, -5.972, -14.529], [-7.959, -5.916, -14.352], [-6.001, -12.019, -14.313], [-6.046, -7.865, -14.306], [-2.138, -4.993, -13.537], [-2.124, -2.35, -13.56], [-5.938, -2.069, -13.297], [-8.366, -8.134, -13.2], [-10.168, -9.874, -13.109], [-6.054, -9.948, -13.11], [-8.143, -12.004, -13.005], [-3.866, -8.049, -12.976], [-4.23, -3.93, -12.921], [-7.949, -0.086, -12.908], [-7.784, -3.861, -12.867], [-8.053, -6.07, -11.569], [-3.979, -5.999, -11.525], [-4.02, -1.98, -11.482], [-8.114, -10.03, -11.414], [-7.952, -1.958, -11.284], [-4.031, -10.09, -11.31], [-6.007, -6.02, -10.103], [-10.038, -6.005, -10.048], [-2.036, -2.001, -9.964], [-5.94, -2.001, -9.881], [-6.075, -10.028, -9.844], [-10.05, -10.01, -9.796], [-6.0, -4.061, -8.562], [-2.004, -4.025, -8.569], [-6.034, -7.962, -8.549], [-10.027, -7.951, -8.508], [-2.027, -0.029, -8.487], [-5.991, -0.011, -8.447], [-8.015, -4.009, -7.137], [-4.002, -4.036, -7.126], [-4.026, -8.003, -7.105], [-8.02, -7.99, -7.092], [-0.008, -0.008, -7.072], [-8.009, -12.029, -7.032], [-8.019, -5.994, -5.677], [-8.02, -2.021, -5.678], [-4.011, -6.014, -5.673], [-4.01, -2.033, -5.674], [-8.015, -10.0, -5.667], [-4.014, -10.016, -5.682], [-6.015, -10.024, -4.253], [-6.015, -6.015, -4.253], [-10.024, -10.024, -4.253], [-10.024, -6.015, -4.253], [-2.005, -2.005, -4.253], [-6.015, -2.005, -4.253], [-6.015, -8.019, -2.835], [-6.015, -4.01, -2.835], [-10.024, -8.019, -2.835], [-2.005, -4.01, -2.835], [-2.005, 0.0, -2.835], [-6.015, 0.0, -2.835], [-4.01, -12.029, -1.418], [-4.01, -8.019, -1.418], [-8.019, -12.029, -1.418], [-8.019, -8.019, -1.418], [-8.019, -4.01, -1.418], [-4.01, -4.01, -1.418], [-4.01, -10.024, 0.0], [-4.01, -6.015, 0.0], [-8.019, -10.024, 0.0], [-8.019, -6.015, 0.0], [-8.019, -2.005, 0.0], [-4.01, -2.005, 0.0], [-6.015, -2.005, 1.418], [-10.024, -10.024, 1.418], [-2.005, -2.005, 1.418], [-6.015, -10.024, 1.418], [-6.015, -6.015, 1.418], [-2.005, -6.015, 1.418], [-10.024, -12.029, 2.835], [-10.024, -8.019, 2.835], [-6.015, -12.029, 2.835], [-6.015, -8.019, 2.835], [-6.015, -4.01, 2.835], [-2.005, -4.01, 2.835], [-4.01, -4.01, 4.253], [-8.019, -12.029, 4.253], [-8.019, -4.01, 4.253], [-4.01, -12.029, 4.253], [-4.01, -8.019, 4.253], [-8.019, -8.019, 4.253], [-4.022, -2.01, 5.648], [-8.026, -10.025, 5.659], [-8.029, -2.005, 5.679], [-4.009, -10.029, 5.678], [-4.013, -6.011, 5.686], [-8.032, -6.002, 5.683], [-6.029, -10.04, 7.078], [-2.038, -2.019, 7.075], [-6.007, -2.0, 7.082], [-10.016, -10.029, 7.095], [-6.026, -5.979, 7.103], [-2.012, -6.009, 7.125], [-6.026, -8.018, 8.466], [-2.061, -0.028, 8.492], [-10.017, -8.035, 8.529], [-5.957, -0.01, 8.514], [-5.998, -3.964, 8.549], [-2.073, -3.986, 8.547], [-4.016, -12.023, 9.798], [-8.048, -3.926, 9.888], [-4.042, -8.001, 9.889], [-7.987, -8.065, 9.932], [-3.996, -0.019, 10.045], [-4.04, -3.945, 10.079], [-4.118, -10.07, 11.245], [-8.034, -5.981, 11.316], [-4.095, -6.045, 11.375], [-8.068, -1.927, 11.421], [-7.942, -10.012, 11.489], [-3.978, -1.953, 11.577], [-10.151, -10.073, 12.67], [-2.067, -6.002, 12.778], [-6.079, -5.91, 12.832], [-6.107, -1.68, 12.935], [-5.84, -10.695, 13.043], [-7.937, -4.031, 13.127], [-1.878, -1.475, 13.113], [-4.802, -7.913, 13.384], [-7.667, -7.695, 13.456], [-4.004, -2.272, 14.163], [-10.054, -8.046, 14.196], [-8.116, -10.036, 14.238], [-2.059, -3.976, 14.248], [-5.921, -3.909, 14.419], [-3.832, -9.872, 14.542], [-3.993, -5.604, 14.536], [-10.018, -11.732, 14.478], [-0.296, -0.145, 15.238], [-6.262, -6.176, 15.382], [-1.984, -1.887, 15.634], [-6.148, -9.729, 15.659], [-3.843, -0.098, 15.653], [-6.071, -1.905, 15.685], [-9.851, -6.042, 15.748], [-8.033, -7.943, 15.837], [-8.231, -3.759, 15.838], [-3.924, -7.875, 15.882], [-9.751, -9.674, 16.147], [-3.708, -3.652, 16.151], [-6.06, -4.094, 17.026], [-4.066, -10.126, 17.051], [-4.156, -5.916, 17.162], [-10.16, -11.969, 17.064], [-5.956, -11.906, 17.184], [-7.935, -5.903, 17.3], [-8.052, -1.676, 17.307], [-6.028, -7.722, 17.353], [-8.344, -8.212, 18.27], [-2.33, -2.173, 18.17], [-2.207, -5.784, 18.612], [-8.247, -11.813, 18.562], [-6.076, -9.958, 18.592], [-8.074, -3.91, 18.614], [-4.068, -3.904, 18.617], [-10.086, -9.967, 18.624], [-5.934, -2.064, 18.626], [-3.896, -8.086, 18.638], [-11.834, -11.706, 18.949], [-5.798, -5.63, 19.041], [-8.094, -6.145, 19.918], [-2.133, -0.126, 19.84], [-6.188, -7.967, 19.93], [-8.195, -1.965, 19.98], [-3.992, -1.889, 20.114], [-9.988, -7.941, 20.097], [-2.057, -3.721, 20.144], [-8.082, -9.803, 20.206], [-10.363, -10.358, 21.114], [-4.344, -4.214, 21.096]]}}], "notes_on_the_results": {"notes": ["in cells 1, 2, 3 and 4 the two interfaces together are rich in the semiconductor's anions, as the search could choose among a face's endings and add atoms; a real contact with fewer to draw on could have another barrier", "the search could add or remove atoms at the chemical potentials given, as if from a reservoir, and the interface energy includes what that gained; had the two crystals been their only source, with pure elements left over, the same cells would give 1.23 J/m², or less if those elements reacted in turn", "the calculated gap is 0.2 to 0.4 eV narrower than the measured one"]}, "run_times": ["structure search with the learned potential PET-MAD, 8 runs (154 to 217 atoms): 914 to 1,439 s each on 16 vCPUs (AMD EPYC).", "r²SCAN relaxation in our DFT code, 4 runs (188 to 201 atoms): 252 to 760 s each on 16 vCPUs (AMD EPYC, Intel Xeon).", "r²SCAN single point in our DFT code (188 atoms): 311 s on 60 vCPUs (AMD EPYC).", "r²SCAN single point in our DFT code, 3 runs (189 to 201 atoms): 107 to 142 s each on 60 vCPUs (AMD EPYC, Intel Xeon)."]}